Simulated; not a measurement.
{"formula": "Ga4Sb3As", "space_group": "I-42m", "property": "piezoelectric response", "method": {"name": "r²SCAN+rVV10, from the Berry phases and stresses of strained cells, the Born charges and the vibrations at Γ, at 0 K, with the response to a field in r²SCAN", "program": "dft", "known_error": "In our tests of r²SCAN on three crystals like wurtzite, d₃₃ was 2 to 20% from the measured one, and a soft crystal's coefficients, or those whose electrons' and atoms' parts largely cancel, can be much further off."}, "notes": ["The coefficients are the independent ones of one domain, in Voigt's notation, with x along a and y in the plane of a and b. e is for a held strain, and d for a free crystal.", "The values leave out spin–orbit coupling.", "The remaining notes are on the crystal's structure and ground state.", "Without spin–orbit coupling, a narrow gap in r²SCAN+rVV10 of a compound of Sb, Te, Hg or Tl can be too wide as well as too narrow.", "With spin–orbit coupling a gap in r²SCAN+rVV10 is usually too narrow, so it needn't be nearer the real one than the gap without."], "caution": "Some of these results are doubtful; see the notes after them.", "structure": {"cell": {"a": 5.991, "c": 11.97}, "sites": [["Ga", "8i", 0.2371, 0.2371, 0.3794], ["Sb", "2a", 0, 0, 0], ["Sb", "4d", 0, 0.5, 0.25], ["As", "2b", 0, 0, 0.5]], "relaxed_in": "r²SCAN+rVV10", "starting_structure": "a calculated one from the Open Quantum Materials Database"}, "values": {"largest_longitudinal_e_C_per_m2": 0.27, "largest_longitudinal_d_pC_per_N": 2.9, "largest_shear_d_pC_per_N": 5.0, "size_of_hydrostatic_d_pC_per_N": 0.0, "largest_longitudinal_g_mV_m_per_N": 20.3, "largest_thickness_coupling_k2_percent": 0.4, "largest_shear_thickness_coupling_k2_percent": 0.8, "largest_clamped_film_e31f_C_per_m2": 0.24, "largest_harvesting_figure_GPa": 0.4, "e_C_per_m2": {"e14": -0.24, "e36": -0.24}, "d_pC_per_N": {"d14": -5.0, "d36": -4.9}, "elastic_constants_GPa": {"C11": 95.1, "C12": 42.4, "C13": 42.5, "C33": 94.9, "C44": 47.4, "C66": 47.5}}, "ground_state": {"method": "r²SCAN+rVV10", "program": "dft", "energy_above_hull_meV_per_atom": 15, "magnetic_order": "none"}, "notes_on_the_results": {"notes": ["The longitudinal e is largest in size along (x, y, z) = (0.58, 0.58, 0.58), at −0.27 C/m². Of that, −0.80 comes from the electrons with the atoms held, and +0.53 from the atoms' shifts.", "A plate's most nearly longitudinal thickness vibration has a coupling k² of up to 0.4%, with the plate's normal along (x, y, z) = (0.58, 0.58, 0.58). Along it, the static permittivity with the cell held is 15.9, and the stiffness against stretching is 123 GPa. A shear thickness vibration's k² is up to 0.8%, with the normal along the lattice's [110]. Its motion is along (x, y, z) = (0.00, 0.00, 1.00), with an e of 0.24 C/m² in size and a stiffness at zero field of 47.4 GPa. The static permittivity along that normal is 15.9.", "In a film that its substrate holds in the plane, the transverse coefficient e₃₁,f, which is the charge on its faces for a stretch in the plane, is up to 0.24 C/m² in size, with the film's normal along a. With that normal, e₃₁,f is −0.24 C/m² for a stretch along (x, y, z) = (0.00, 0.71, 0.71), against +0.24 for one across that. Of the −0.24, −0.69 comes from the electrons with the atoms held, and +0.45 from the atoms' shifts, to which the vibration at 246 cm⁻¹ (48% Ga and 44% As, by kinetic energy) gives +0.27. The harvesting figure e₃₁,f²/ε is up to 0.4 GPa, with the normal along a, where the film's relative permittivity is 15.9.", "In size, the largest longitudinal d is 2.9 pC/N, along (x, y, z) = (0.58, 0.58, 0.58). The largest voltage coefficient g of a plate with electrodes on its faces, which is d over the free crystal's permittivity, both along its normal, is 20.3 mV m/N, along (x, y, z) = (0.58, 0.58, 0.58). The largest shear coefficient of any cut is 5.0 pC/N in size, with the field along a, and the shear in the plane normal to the field. The crystal isn't polar, so an equal pressure on all sides gives no polarisation.", "The electrons' and the atoms' parts largely cancel, so e and the figures that follow from it are rough."]}, "run_times": {"this_property": ["r²SCAN+rVV10 finite-difference Γ-point phonons with their ground state (8 atoms, 200 k-points): 71 s on 16 vCPUs (Intel Xeon).", "r²SCAN DFPT permittivity and Born charges with their ground state (8 atoms, 200 k-points, further k-points of its own for the field's response): 71 s on 16 vCPUs (AMD EPYC).", "r²SCAN+rVV10 single point with Berry-phase polarisation, 5 runs (8 atoms, 8×8×8 k-mesh): 87 s to 5.5 min each on 4 vCPUs, summing to 15 min.", "Together these used 1.7 vCPU-hours."]}}